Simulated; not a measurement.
{"formula": "C15H14BrNO3", "space_group": "P-1", "property": "band gap", "method": {"name": "HSE06, without phonons or spin–orbit coupling, but for the values that name the coupling", "program": "dft", "known_error": ""}, "notes": ["Coordinates of k are in the reciprocal axes of the conventional cell."], "values": {"band_gap_eV": 3.55, "gap_type": "indirect", "valence_top_at": "zone-boundary point k = (0.5, 0, 0)", "conduction_bottom_at": "zone-boundary point k = (0.5, 0, 0.5)", "least_direct_gap_eV": 3.59, "least_direct_gap_at": "zone-boundary point k = (0.5, 0, 0)", "band_gap_with_spin_orbit_eV": 3.55}, "structure": {"cell": {"a": 7.815, "b": 8.9, "c": 9.26, "alpha": 89.13, "beta": 83.31, "gamma": 85.05}, "sites": [["C", "2i", 0.0077, 0.2323, 0.1716], ["C", "2i", 0.0683, 0.0738, 0.1671], ["C", "2i", 0.1504, 0.0181, 0.2997], ["C", "2i", 0.163, 0.1098, 0.4149], ["C", "2i", 0.2179, 0.8666, 0.3064], ["C", "2i", 0.2419, 0.0569, 0.5375], ["C", "2i", 0.2518, 0.1579, 0.6518], ["C", "2i", 0.2601, 0.5547, 0.4847], ["C", "2i", 0.2874, 0.3515, 0.8737], ["C", "2i", 0.298, 0.8085, 0.4233], ["C", "2i", 0.3116, 0.9034, 0.5433], ["C", "2i", 0.3311, 0.1084, 0.7707], ["C", "2i", 0.3928, 0.857, 0.67], ["C", "2i", 0.4003, 0.9574, 0.7807], ["C", "2i", 0.4602, 0.3341, 0.1995], ["H", "2i", 0.0419, 0.991, 0.8463], ["H", "2i", 0.1115, 0.227, 0.4129], ["H", "2i", 0.1608, 0.0554, 0.0692], ["H", "2i", 0.1531, 0.5415, 0.4203], ["H", "2i", 0.1484, 0.3638, 0.8689], ["H", "2i", 0.1966, 0.2726, 0.6425], ["H", "2i", 0.2101, 0.5886, 0.5953], ["H", "2i", 0.3159, 0.4064, 0.9711], ["H", "2i", 0.3418, 0.4494, 0.4869], ["H", "2i", 0.3543, 0.4021, 0.7774], ["H", "2i", 0.3528, 0.2668, 0.1856], ["H", "2i", 0.4121, 0.4514, 0.2178], ["H", "2i", 0.4458, 0.6759, 0.8977], ["H", "2i", 0.4615, 0.9241, 0.8765], ["O", "2i", 0.3489, 0.196, 0.8858], ["O", "2i", 0.3695, 0.6635, 0.4166], ["O", "2i", 0.461, 0.7129, 0.6746], ["N", "2i", 0.0391, 0.6411, 0.8264], ["Br", "2i", 0.199, 0.7366, 0.1493]], "relaxed_in": "r²SCAN+rVV10", "starting_structure": "a measured one from the Crystallography Open Database"}, "ground_state": {"method": "r²SCAN+rVV10", "program": "dft", "energy_above_hull_meV_per_atom": 293, "band_gap_eV": 2.87, "magnetic_order": "none"}, "notes_on_the_results": {"notes": ["Spin–orbit coupling doesn't change the gap in r²SCAN on this structure, and so is taken not to change HSE06's."]}, "run_times": {"this_property": ["HSE06 single point (68 atoms, 16 k-points): 27 s on 32 vCPUs (AMD EPYC).", "r²SCAN single point, 2 runs (68 atoms): 10 s (16 k-points) and 19 s (72 k-points) on 16 vCPUs (AMD EPYC).", "r²SCAN single point with band energies, 3 runs (68 atoms, 16 k-points): from 13 s (bands at 15 k-points) to 29 s (bands at 77 k-points) on 16 vCPUs, summing to 62 s.", "r²SCAN+SOC single point with band energies (68 atoms, 16 k-points, with a search for the band edges over many further k-points): 28 s on 16 vCPUs (AMD EPYC).", "Together these used 46 vCPU-minutes.", "Of these, the runs added for a study of the band edges with spin–orbit coupling (methods run: r²SCAN, r²SCAN+SOC) used 32 vCPU-minutes.", "A calculation may also rest on runs that weren't added for it."]}}